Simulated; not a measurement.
{"property": "formation energy and charge levels of a defect in a 2D semiconductor or insulator", "host": "monolayer HfS₂ (1T)", "formula": "HfS2", "defect": "an interstitial of Re inside the layer", "symbol": "Re_i", "series": ["Interstitials in monolayer HfS₂, with what is put in changing", "Monolayers with Re as an interstitial, with the host changing"], "method": "Plane-wave PAW DFT in our DFT code, on a free-standing monolayer that repeats only in its plane, with no symmetry and no vibrations. r²SCAN+rVV10 made 83 rough relaxations in a cell of 36 sites at one k-point, from different sites, remade bonds, random moves and net spins, and from the lowest neutral shapes among 120 relaxations in a learned potential. The search had no starts from the learned potential PET-MAD. In 3,051 other cases its starts gave a neutral form over 0.1 eV (4% of a typical gap) below the other first starts' in 1.0%, and such a form of another defect in 2.4%. That test covered only neutral states. r²SCAN+rVV10 relaxed the lowest few at each charge in the main cell of 108 sites at Γ, and HSE06, which has no dispersion here, relaxed the lowest few of those, and each charge's shape at the next. r²SCAN+rVV10 also tried HSE06's lowest. rev-vdW-DF2 relaxed only r²SCAN+rVV10's lowest, or failing that HSE06's. Each of these three functionals has its own lattice, which is held. Forces were brought under 0.025 eV/Å. The charges from −2 to +2 were tried. The screened hybrid is a single point on HSE06's structure. It is r²SCAN with a share of exact exchange that follows the sheet's calculated screening, from 10% at short range to 100% at long range. Spin–orbit coupling is only in the values that name it, which are single points with any moment along the normal. Each listed charge's lowest state in the main cell was tested by our DFT code's search for lower electronic states. A charged cell is corrected to a lone defect by our own form of the dielectric-slab correction (after Komsa and others, Phys. Rev. X 4, 031044), with r²SCAN+rVV10's static polarisabilities and the far atoms' potentials.", "lab_check_and_known_error": "This kind missed its lab check for levels, sites and ionisation energies, and passed it for the type of doping. The levels were measured by tunnelling in Mo and W dichalcogenides on substrates, while these sheets are free, and are themselves uncertain by 0.1 to 0.35 eV. With spin–orbit shifts added, HSE06's one-electron levels missed 21 measured depths by 0.30 eV on average (14% of the gap, against a mark of 10%), mostly by being shallower, and ordered 87% of clearly different pairs rightly. Its charge transition levels missed 12 by 0.29 eV (15%), the screened hybrid's by 0.27 (14%), and both ordered only 55% rightly. HSE06 had the measured type of doping in 24 of 26 cases, and the site, shape or spin in 10 of 14, some of them measured on thicker crystals, and two hosts' ionisation energies missed by 3% on average. Before doubtful measurements were set aside those were 25 of 29, 10 of 15 and, for three hosts, 6%. No formation energy was checked against a measurement. In r²SCAN+rVV10, and mostly in Mo and W dichalcogenides, a cell about twice as large moved formation energies and levels by 0.02 eV on average (under 1% of the mean energy or gap), though a shallow carrier's can move by 0.2. In that functional VASP repeated 49 formation energies to 0.02 eV on average (0.7% of their mean size), and 99 levels to under 0.01 eV (0.3% of the gap). In 59 cases from across this kind, a search with three times the starts found an HSE06 state that was over 0.1 eV lower (4% of a typical gap) at 10 of 195 charges, by up to 0.85 eV, though at none in a Mo or W dichalcogenide.", "definitions": "A defect counts as named while its guests stay near their sites and no other atom leaves its own by most of a bond. Other defects of the same atoms, such as swaps, weren't searched in full. Charge transition levels are thermodynamic, between the lowest shapes and spins found at each charge, and include the weakly screened energy of charging a sheet in vacuum. Of the band gaps, only the screened hybrid's and G₀W₀'s have that energy too, so a level just beyond another method's edge (a negative depth) can be inside a free sheet's gap. The screened hybrid's depths can be a few tenths of an eV too large, as its gap is mostly wider than G₀W₀'s and lacks spin–orbit coupling. A substrate or a dielectric would narrow the gap, and make donors and acceptors shallower. A carrier spreads over the cell if its mean weight on the outer half of the atoms is over 60% of that on all. A charge that is only such a carrier isn't counted, and a method that doesn't hold a charge has no value for its levels. A defect that is positive at mid-gap acts as a donor, and one that is negative as an acceptor, while a neutral one may still be a deep trap. There two charges are given where a level lies within 0.1 eV, and a neutral defect's spread carrier counts as given up. The screening length is 2π times the in-plane polarisability. One-electron levels are Kohn–Sham eigenvalues above that method's valence band, aligned by the far atoms with no charge correction. They're among the ten bands on either side of the last filled one, less those that spread over the cell. Without spin or spin–orbit coupling each holds two electrons. HSE06's solid reservoirs have r²SCAN+rVV10's cells, which are scaled to its own minimum unless they hold layers, chains or molecules. In a limit that is rich in one of the host's elements, the monolayer sets the other's, and no further compound is considered. A method in which the monolayer is unstable against its elements has no such limits. Heights count from the bent sheet, and nearest atoms are in Å from the defect's middle, with z along the normal. Moments are Hirshfeld's. A small v is a vacancy.", "notes": ["HSE06 suits metals poorly, so its formation energies that rest on metallic Re are less sure, though the levels don't rest on that. In HSE06, r²SCAN+rVV10 and rev-vdW-DF2 that metal has a cohesion of about 6.8, 8.0 and 8.1 eV an atom.", "In HSE06 and r²SCAN+rVV10 neutral Re_i is metastable, since the same atoms are lower as another defect, which is described at the end. No barrier between them was calculated, and no other neutral value is of that form.", "At the charge -2, r²SCAN+rVV10 didn't hold a further electron at the defect.", "The charge +3 wasn't tried, and may be stable too."], "host_values": {"lattice_constants_Å": {"HSE06": [3.649], "r²SCAN+rVV10": [3.633], "rev-vdW-DF2": [3.629]}, "bonds_in_HSE06_Å": {"Hf–S": [2.55]}, "band_gap_eV": {"HSE06": 2.18, "screened hybrid": 3.05, "r²SCAN+rVV10": 1.63, "rev-vdW-DF2": 1.22, "r²SCAN+rVV10 with spin–orbit coupling": 1.56, "G₀W₀ from r²SCAN, on HSE06's structure": 3.04}, "valence_band_from_the_vacuum_eV": {"HSE06": -7.06, "screened hybrid": -7.5, "r²SCAN+rVV10": -6.71, "rev-vdW-DF2": -6.52, "r²SCAN+rVV10 with spin–orbit coupling": -6.64}, "static_screening_length_in_r²SCAN+rVV10_Å": 101.8, "carriers_trapped_by_the_perfect_sheet": {"about": "In the same cells and methods, the sheet with no defect was searched for a pair of holes or of electrons that traps itself, from joined atoms and broken bonds, and in HSE06 for a single carrier, from a few distortions. A positive depth means that they are lower trapped than in the band, and a negative one that the state is metastable. No barrier to trapping was calculated, and none of this was checked against a measurement.", "states": [{"carriers": "two holes", "structure_in_HSE06": "Of the host's atoms, these have drawn together: S–S from 3.65 to 2.09 Å. Of the host's atoms, these have drawn apart: Hf–S from 2.55 to 3.66 Å (×2). The sheet bends by 0.2 Å across the cell.", "transition": "(+2/0)", "above_the_valence_band_eV": {"HSE06": -0.27, "screened hybrid": 0.06, "r²SCAN+rVV10": -0.7}}]}, "formation_energy_eV_per_formula_unit": {"HSE06": -5.32, "r²SCAN+rVV10": -5.21, "rev-vdW-DF2": -4.72}}, "formation_energy_when_neutral_eV": {"caution": "Some of these results are doubtful; see the notes after them.", "from hcp Re": {"HSE06": 3.9, "r²SCAN+rVV10": 4.18, "rev-vdW-DF2": 3.83}, "notes_on_the_results": {"caution": ["At the charge 0 the same atoms were 0.1 eV lower as another defect, in HSE06, which isn't counted."]}}, "energy_released_as_the_free_neutral_atom_joins_the_sheet_eV": {"HSE06": 2.93, "r²SCAN+rVV10": 3.78, "rev-vdW-DF2": 4.25}, "charge_with_the_Fermi_level_at_mid_gap": {"HSE06": "+1", "screened hybrid": "+1", "r²SCAN+rVV10": "+1", "rev-vdW-DF2": "+1"}, "charges_stable_within_the_gap": {"HSE06": [2, 1, 0, -1], "screened hybrid": [2, 1, 0, -1]}, "charge_transition_levels": [{"transition": "(+2/+1)", "from_the_vacuum_eV": {"HSE06": -6.38, "screened hybrid": -6.39, "r²SCAN+rVV10": -6.38, "rev-vdW-DF2": -6.47, "r²SCAN+rVV10 with spin–orbit coupling": -6.37}, "above_the_valence_band_eV": {"HSE06": 0.68, "screened hybrid": 1.11, "r²SCAN+rVV10": 0.33, "rev-vdW-DF2": 0.05, "r²SCAN+rVV10 with spin–orbit coupling": 0.27}, "below_the_conduction_band_eV": {"HSE06": 1.5, "screened hybrid": 1.95, "r²SCAN+rVV10": 1.3, "rev-vdW-DF2": 1.17, "r²SCAN+rVV10 with spin–orbit coupling": 1.29}}, {"transition": "(+1/0)", "caution": "Some of these results are doubtful; see the notes after them.", "from_the_vacuum_eV": {"HSE06": -5.6, "screened hybrid": -5.7, "r²SCAN+rVV10": -5.69, "rev-vdW-DF2": -5.71, "r²SCAN+rVV10 with spin–orbit coupling": -5.68}, "above_the_valence_band_eV": {"HSE06": 1.45, "screened hybrid": 1.79, "r²SCAN+rVV10": 1.02, "rev-vdW-DF2": 0.81, "r²SCAN+rVV10 with spin–orbit coupling": 0.96}, "below_the_conduction_band_eV": {"HSE06": 0.73, "screened hybrid": 1.26, "r²SCAN+rVV10": 0.61, "rev-vdW-DF2": 0.41, "r²SCAN+rVV10 with spin–orbit coupling": 0.6}, "notes_on_the_results": {"caution": ["At the charge 0 the same atoms were 0.1 eV lower as another defect, in HSE06, which isn't counted."]}}, {"transition": "(0/-1)", "caution": "Some of these results are doubtful; see the notes after them.", "from_the_vacuum_eV": {"HSE06": -5.3, "screened hybrid": -5.35, "r²SCAN+rVV10": -5.34, "rev-vdW-DF2": -5.47, "r²SCAN+rVV10 with spin–orbit coupling": -5.33}, "above_the_valence_band_eV": {"HSE06": 1.75, "screened hybrid": 2.15, "r²SCAN+rVV10": 1.37, "rev-vdW-DF2": 1.05, "r²SCAN+rVV10 with spin–orbit coupling": 1.32}, "below_the_conduction_band_eV": {"HSE06": 0.43, "screened hybrid": 0.91, "r²SCAN+rVV10": 0.25, "rev-vdW-DF2": 0.17, "r²SCAN+rVV10 with spin–orbit coupling": 0.25}, "notes_on_the_results": {"caution": ["At the charge 0 the same atoms were 0.1 eV lower as another defect, in HSE06, which isn't counted."]}}], "agreement_of_the_methods": "HSE06, r²SCAN+rVV10 and rev-vdW-DF2 agree on the sign of the formation energy from the elements, and span 0.35 eV, or 8% of the largest. HSE06, screened hybrid, r²SCAN+rVV10 and rev-vdW-DF2 agree on its charge at mid-gap. From the vacuum, the 4 functionals' (+2/+1) levels span 0.09 eV, or 4% of HSE06's gap. From the vacuum, the 4 functionals' (+1/0) levels span 0.11 eV, or 5% of HSE06's gap. From the vacuum, the 4 functionals' (0/-1) levels span 0.17 eV, or 8% of HSE06's gap.", "states": [{"charge": 2, "method": "HSE06", "net_spin_μB": 1, "structure": "One Hf lies 1.28 Å along the normal and 0.50 Å sideways from a site of Hf, with 4 S at 2.42 (×3) and 2.46 Å, 1 Re at 2.73 Å and 4 Hf at 3.53 (×2) and 4.01 (×2) Å. From it, that site's other neighbours are 2 S at 4.01 Å. One Re lies 0.92 Å along the normal and 1.03 Å sideways from a site of Hf, with 5 S at 2.34 (×2), 2.37, 2.50 and 2.57 Å and 3 Hf at 2.73 and 2.96 (×2) Å. Of the host's atoms, these have drawn apart: Hf–S from 2.55 to 3.35 Å. The sheet bends by 0.2 Å across the cell.", "largest_moments_μB": ["Re 0.56", "S 0.08", "S 0.08", "S 0.08"], "Bader_charges_e": ["Hf +2.08", "Re +0.74"], "one_electron_levels_in_the_gap_eV": {"HSE06": ["0.32: up, filled, 52% on S, 34% on Re, 14% on Hf", "0.53: up, filled, 57% on S, 28% on Re, 15% on Hf", "0.54: down, filled, 49% on S, 33% on Re, 17% on Hf", "1.79: down, empty, 42% on S, 32% on Re, 27% on Hf"], "r²SCAN+rVV10 with spin–orbit coupling": ["0.28: filled", "0.38: filled", "0.52: filled", "1.07: empty"]}, "charge_correction_eV": 2.0, "nearest_atoms": ["Hf 0.58 0.34 1.39", "Re -0.74 -0.43 -0.87", "S 1.42 0.82 -0.82", "S 0.37 -2.37 -1.56", "S -1.87 1.50 -1.56", "S -1.55 -0.89 1.31", "S 0.07 2.64 1.94", "S 2.32 -1.26 1.94", "S -2.88 -1.66 -1.57", "Hf -1.52 -3.18 -0.10", "Hf -3.51 0.28 -0.10", "Hf 3.90 -0.05 0.23", "Hf 1.91 3.40 0.23", "S 3.68 2.13 1.54", "Hf -1.73 3.37 0.17", "Hf 2.05 -3.19 0.17"], "next_states_found": [{"higher_by_eV": {"HSE06": 0.33}, "net_spin_μB": 3, "structure": "One Hf lies 1.28 Å along the normal and 0.56 Å sideways from a site of Hf, with 4 S at 2.41 (×2), 2.49 and 2.52 Å, 1 Re at 2.64 Å and 4 Hf at 3.51 (×2) and 3.99 (×2) Å. From it, that site's other neighbours are 2 S at 4.07 Å. One Re lies 0.96 Å along the normal and 0.69 Å sideways from a site of Hf, with 4 S at 2.30 (×2), 2.37 and 2.42 Å and 3 Hf at 2.64 and 3.24 (×2) Å. The sheet bends by 0.3 Å across the cell."}]}, {"charge": 1, "method": "HSE06", "net_spin_μB": 0, "structure": "One Hf lies 1.29 Å along the normal and 0.37 Å sideways from a site of Hf, with 4 S at 2.45 (×3) and 2.48 Å, 1 Re at 2.61 Å and 4 Hf at 3.60 (×2) and 3.88 (×2) Å. From it, that site's other neighbours are 2 S at 4.01 Å. One Re lies 0.86 Å along the normal and 1.02 Å sideways from a site of Hf, with 5 S at 2.37 (×2), 2.43, 2.51 and 2.60 Å and 5 Hf at 2.61, 2.93 (×2) and 3.91 (×2) Å. Of the host's atoms, these have drawn apart: Hf–S from 2.55 to 3.31 Å. The sheet bends by 0.2 Å across the cell.", "Bader_charges_e": ["Hf +2.01", "Re +0.54"], "one_electron_levels_in_the_gap_eV": {"HSE06": ["0.48: filled, 48% on S, 34% on Re, 18% on Hf", "0.77: filled, 47% on S, 30% on Re, 22% on Hf"], "r²SCAN+rVV10 with spin–orbit coupling": ["0.36 (×2): filled", "0.64 (×2): filled"]}, "charge_correction_eV": 0.53, "nearest_atoms": ["Hf 0.51 0.29 1.40", "Re -0.70 -0.40 -0.81", "S 1.48 0.85 -0.79", "S 0.37 -2.37 -1.60", "S -1.87 1.50 -1.60", "S -1.64 -0.95 1.37", "S 0.11 2.64 1.94", "S 2.35 -1.23 1.94", "S -2.86 -1.65 -1.55", "Hf -1.48 -3.13 -0.06", "Hf -3.45 0.28 -0.06", "Hf 3.90 0.00 0.24", "Hf 1.95 3.38 0.24", "Hf 2.01 -3.06 0.14", "Hf -1.64 3.27 0.14", "S 3.76 2.17 1.56"], "next_states_found": [{"higher_by_eV": {"HSE06": 0.29}, "net_spin_μB": 2, "structure": "One Hf lies 1.26 Å along the normal and 0.50 Å sideways from a site of Hf, with 4 S at 2.44 (×2), 2.51 and 2.55 Å, 1 Re at 2.53 Å and 4 Hf at 3.53 (×2) and 3.83 (×2) Å. From it, that site's other neighbours are 2 S at 4.04 Å. One Re lies 0.89 Å along the normal and 0.69 Å sideways from a site of Hf, with 4 S at 2.32 (×2), 2.38 and 2.46 Å and 5 Hf at 2.53, 3.21 (×2) and 3.79 (×2) Å. The sheet bends by 0.3 Å across the cell."}]}, {"charge": 0, "method": "HSE06", "net_spin_μB": 1, "structure": "One Hf lies 1.29 Å along the normal and 0.40 Å sideways from a site of Hf, with 4 S at 2.45 (×2), 2.51 and 2.55 Å, 1 Re at 2.52 Å and 4 Hf at 3.58 (×2) and 3.83 (×2) Å. From it, that site's other neighbours are 2 S at 4.05 Å. One Re lies 0.81 Å along the normal and 0.86 Å sideways from a site of Hf, with 4 S at 2.35 (×2), 2.41 and 2.52 Å and 5 Hf at 2.52, 2.98 (×2) and 3.77 (×2) Å. The sheet bends by 0.3 Å across the cell.", "largest_moments_μB": ["Re 0.54", "Hf 0.08", "Hf 0.08", "S 0.07", "S 0.06"], "Bader_charges_e": ["Hf +1.94", "Re +0.35"], "one_electron_levels_in_the_gap_eV": {"HSE06": ["0.51: up, filled, 44% on S, 36% on Re, 19% on Hf", "0.70: up, filled, 47% on S, 27% on Hf, 27% on Re", "0.82: up, filled, 43% on S, 37% on Re, 20% on Hf", "0.71: down, filled, 41% on S, 39% on Re, 20% on Hf", "0.78: down, filled, 45% on S, 28% on Hf, 27% on Re", "2.04: down, empty, 40% on Hf, 38% on S, 23% on Re"], "r²SCAN+rVV10 with spin–orbit coupling": ["0.40: filled", "0.52: filled", "0.63 (×2): filled", "0.73: filled", "1.38: empty"]}, "nearest_atoms": ["Hf 0.48 0.28 1.42", "Re -0.61 -0.35 -0.76", "S 1.57 0.91 -0.76", "S -1.89 1.39 -1.67", "S 0.26 -2.34 -1.67", "S -1.72 -1.00 1.28", "S 0.05 2.63 1.95", "S 2.30 -1.27 1.95", "Hf -3.49 0.15 -0.18", "Hf -1.61 -3.10 -0.18", "S -3.49 -2.02 -1.56", "Hf -1.67 3.16 0.09", "Hf 3.86 0.00 0.28", "Hf 1.93 3.34 0.28", "Hf 1.90 -3.03 0.09", "S 3.75 2.16 1.63"]}, {"charge": -1, "method": "HSE06", "net_spin_μB": 0, "structure": "One Hf lies 1.28 Å along the normal and 0.39 Å sideways from a site of Hf, with 4 S at 2.45 (×2) and 2.58 (×2) Å, 1 Re at 2.47 Å and 4 Hf at 3.56 (×2), 3.78 and 3.80 Å. From it, that site's other neighbours are 2 S at 4.03 Å. One Re lies 0.74 Å along the normal and 0.89 Å sideways from a site of Hf, with 4 S at 2.34 (×2), 2.42 and 2.67 Å and 5 Hf at 2.47, 2.86 (×2), 3.70 and 3.72 Å. The sheet bends by 0.3 Å across the cell.", "Bader_charges_e": ["Hf +1.89", "Re +0.15"], "one_electron_levels_in_the_gap_eV": {"HSE06": ["0.65: filled, 39% on Re, 39% on S, 22% on Hf", "0.80: filled, 43% on S, 30% on Hf, 26% on Re", "0.98: filled, 38% on S, 34% on Re, 27% on Hf"], "r²SCAN+rVV10 with spin–orbit coupling": ["0.50 (×2): filled", "0.66 (×2): filled", "0.83 (×2): filled"]}, "charge_correction_eV": 0.4, "nearest_atoms": ["Hf 0.48 0.28 1.39", "Re -0.63 -0.36 -0.72", "S 1.69 0.97 -0.78", "S -1.86 1.37 -1.71", "S 0.26 -2.29 -1.70", "S -1.75 -1.02 1.32", "S 0.07 2.64 1.93", "S 2.32 -1.26 1.93", "Hf -3.42 0.06 -0.25", "Hf -1.65 -2.99 -0.26", "Hf -1.64 3.11 0.06", "Hf 1.88 -2.99 0.06", "Hf 1.97 3.31 0.27", "Hf 3.86 0.04 0.27", "S -3.63 -2.10 -1.62", "S 3.81 2.19 1.67"]}], "lowest_neutral_shapes_of_the_search": [{"method": "r²SCAN+rVV10, roughly, in the small cell", "above_the_lowest_eV": 0.0, "net_spin_μB": 1, "structure": "One Hf lies 1.26 Å along the normal and 0.43 Å sideways from a site of Hf, with 4 S at 2.43 (×2), 2.53 and 2.55 Å, 1 Re at 2.52 Å and 4 Hf at 3.54 (×2), 3.81 and 3.84 Å. From it, that site's other neighbours are 2 S at 4.02 and 4.04 Å. One Re lies 0.82 Å along the normal and 0.89 Å sideways from a site of Hf, with 4 S at 2.33 (×2), 2.42 and 2.54 Å and 5 Hf at 2.52, 2.95, 2.97, 3.75 and 3.79 Å. The sheet bends by 0.2 Å across the cell."}, {"method": "r²SCAN+rVV10, roughly, in the small cell", "above_the_lowest_eV": 0.99, "net_spin_μB": 1, "structure": "One Hf lies 0.69 Å beyond the sheet's outer plane of atoms, in a hollow, with 3 S at 2.38 and 2.50 (×2) Å, 1 Re at 2.40 Å and 2 Hf at 3.51 and 3.53 Å. One S lies 0.77 Å outwards and 0.83 Å sideways from a site of S, with 3 Hf at 2.38 and 2.65 (×2) Å. One Re lies 0.22 Å along the normal and 0.09 Å sideways from a site of Hf, with 5 S at 2.38 (×2), 2.59, 2.64 and 2.66 Å and 7 Hf at 2.40, 3.40, 3.42, 3.62, 3.65 and 3.69 (×2) Å. Those two sites are 2.55 Å apart."}, {"method": "r²SCAN+rVV10, roughly, in the small cell", "above_the_lowest_eV": 1.8, "net_spin_μB": 1, "structure": "One Re lies 0.20 Å from the sheet's middle plane, in a hollow, with 4 S at 2.36, 2.42, 2.44 and 2.63 Å and 4 Hf at 2.49, 2.52, 2.99 and 3.04 Å. Of the host's atoms, these have drawn apart: Hf–S from 2.54 to 4.13 Å and Hf–S from 2.54 to 4.15 Å. The sheet bends by 0.4 Å across the cell."}], "the_same_neutral_atoms_as_another_defect": {"lower_by_eV": {"HSE06": 0.06, "r²SCAN+rVV10": 0.12}, "method": "HSE06", "net_spin_μB": 1, "structure": "One Re lies 0.61 Å beyond the sheet's outer plane of atoms, in line with a site of S on the sheet's far side along the normal, with 3 S at 2.30 Å and 3 Hf at 2.84 (×2) and 2.86 Å."}, "run_times": ["r²SCAN+rVV10 single point in our DFT code (36 atoms): 14 s on 4 vCPUs (AMD EPYC).", "r²SCAN+rVV10 rough relaxations of the search, up to eight in turn, in our DFT code, 16 runs (37 atoms): 75 to 2,585 s each on 4 vCPUs (AMD EPYC 9755).", "relaxations with a learned potential, and not DFT (37 atoms): 3 s on one shared H100.", "r²SCAN+rVV10 single point in our DFT code, 6 runs (108 to 109 atoms): 43 to 191 s each on 16 vCPUs (AMD EPYC, AMD EPYC 9755).", "r²SCAN+rVV10 relaxation in our DFT code, 13 runs (109 atoms): 162 to 603 s each on 16 vCPUs (AMD EPYC 9755).", "HSE06 single point in our DFT code (108 atoms): 17 s on one H200.", "HSE06 relaxation in our DFT code, 13 runs (109 atoms): 15 to 44 s each on one H100.", "r²SCAN+rVV10 search for a lower electronic state in our DFT code, 5 runs (109 atoms): 512 to 1,029 s each on 16 vCPUs (AMD EPYC 9755).", "HSE06 search for a lower electronic state in our DFT code, 5 runs (109 atoms): 41 to 77 s each on one H100.", "screened hybrid single point in our DFT code (108 atoms): 38 s on one H200.", "screened hybrid single point with a search for a lower electronic state in our DFT code, 4 runs (109 atoms): 52 to 110 s each on one H100.", "rev-vdW-DF2 single point in our DFT code (108 atoms): 30 s on 16 vCPUs (AMD EPYC).", "rev-vdW-DF2 relaxation with a search for a lower electronic state in our DFT code, 4 runs (109 atoms): 141 to 438 s each on 16 vCPUs (AMD EPYC 9755).", "r²SCAN+rVV10 spin–orbit single point in our DFT code (108 atoms): 22 s on one H100.", "r²SCAN+rVV10 spin–orbit single point with a search for a lower electronic state in our DFT code, 4 runs (109 atoms): 24 to 39 s each on one H100."]}